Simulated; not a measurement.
{"material": "amorphous SiO₂/largely crystalline HfO₂ with an oxide layer of 50% Ce and 50% Sn", "family": "dipole layers between amorphous silica and largely crystalline hafnia", "design": {"dopant": "Sn", "codopant": "Ce", "share": 50}, "added_cations_1e14_per_cm2": {"Ce": 3.63, "Sn": 3.63}, "method": "Learned potentials made this structure. NEP89 quenched the two films, and PET-MAD relaxed them, and then, with every mass set to 25 u, melted the middle of the stack at 5000 K, held it at 3200 K for 4.5 ps, cooled it to 1400 K in 9 ps and then to 100 K, and relaxed it. r²SCAN at 500 eV (PAW, Γ point, dipole correction) then relaxed it for up to 12 steps, towards 0.12 eV/Å. Atoms tagged 0 stayed where the potentials put them, and those tagged 2 moved as one body. The undoped stacks' and crystalline oxides' values were calculated beforehand in the DFT code, with the same PAW files. A threshold shift is the vacuum step of a blank, which is the same stack with a layer of HfO₂, less this stack's.", "check_against_measurements": "This method missed its check: for six elements, differences between mean shifts were 0.32 V off, where 0.25 was allowed and predicting no change gives 0.44. That supports a large change's direction, and not its size. The other quantities are unchecked. No measured shift was compared for Ce. No measured shift was compared for Sn.", "limits": "There is no silicon channel, gate metal or fixed charge, and the layer was put at the interface by hand. The potentials have no explicit long-range electrostatics. PET-MAD's energies favour large dipoles more than r²SCAN's do, so it probably exaggerates differences between layers. The slab's free faces can set its gap. The melt's height is fixed by an assumed volume for each oxide, which the added thickness mostly repeats.", "note": "This is one small glass. Its step scatters from glass to glass by 0.6 to 1.2 V, depending on the layer, so only the mean of many is a prediction. A state's shares are as the DFT code divides it among the atoms, and another division would give other shares.", "zero_of_the_shifts": "The blank only adds HfO₂ to HfO₂, which should shift nothing, yet its vacuum step lies 0.26 ± 0.05 V from that of the stack with no layer, for an unknown cause. So the zero of these shifts is unsure by about that much, and those from the blank were mostly more negative than the measured ones.", "threshold_shift_of_all_cells_V": {"mean": -0.331, "standard_error": 0.055, "cells": 119, "mean_from_the_stack_with_no_layer": -0.073}, "r2SCAN": {"vacuum_step_hafnia_less_silica_eV": -1.01, "slab_gap_eV": 1.104, "highest_filled_state_shares": {"O": 0.95, "Si": 0.0, "Hf": 0.04, "Ce": 0.0, "Sn": 0.0}, "lowest_empty_state_shares": {"O": 0.04, "Si": 0.0, "Hf": 0.0, "Ce": 0.96, "Sn": 0.0}, "threshold_shift_V": -0.286, "largest_force_left_eV_per_angstrom": 0.084, "dopants": {"Ce": {"effective_coordination_number": 4.75, "oxygen_bond_angstrom": 2.219, "share_of_its_oxygens_on_Si": 0.32, "share_of_its_oxygens_on_Hf": 0.59}, "Sn": {"effective_coordination_number": 5.24, "oxygen_bond_angstrom": 2.049, "share_of_its_oxygens_on_Si": 0.22, "share_of_its_oxygens_on_Hf": 0.67}}, "Si_O_Si_bridges": 42, "oxygens_on_one_Si": 13, "O_O_bonds": 0}, "structure_from_the_learned_potentials": {"cell_angstrom": [10.5, 10.5, 29.0], "elements": "O O Si O O O O Si O O O Si O O O Si O Si Si O O O O O O O Si O Si Si O O O Si O O Si O Si O Si O O O O Si O O Si O Si O O O O Si O O Si O O Si Si O O Si Si O Si Si O O O O Hf O O O O O O O O O Hf Hf O Hf Hf O O Hf O Hf O O O Hf O Hf Hf O O O O O O Hf Hf O O O Hf Hf O O Hf O Hf O O Hf O O O Hf O O O O Hf Hf O Hf O O O Hf O O O O Hf Hf O Ce Ce O Ce O O O O O O Ce Sn O O O O Sn O Sn O O Sn O", "tags": "100010011000011001001011001001101010111110011001111100111000010011110011221211122212221211122112112121212221221112121211222212211112221121112121111111111111111111111111", "positions_angstrom": [[8.761, 9.754, 8.936], [10.329, 9.98, 5.391], [3.38, 1.358, 6.094], [6.757, 5.049, 8.288], [0.662, 9.454, 10.009], [6.169, 8.656, 5.591], [4.841, 9.188, 7.773], [3.595, 7.134, 10.278], [6.125, 5.834, 13.184], [3.032, 5.545, 5.166], [8.821, 7.913, 5.467], [7.364, 7.682, 6.134], [7.902, 3.769, 6.319], [6.452, 9.006, 9.858], [3.294, 2.248, 10.551], [0.332, 0.782, 6.209], [10.494, 8.426, 7.499], [4.149, 2.077, 9.161], [10.331, 9.633, 8.589], [9.469, 2.91, 8.315], [9.347, 4.684, 10.571], [4.723, 3.605, 8.915], [4.427, 6.216, 9.171], [5.061, 0.735, 9.49], [10.488, 4.592, 6.611], [1.016, 7.548, 5.2], [10.091, 3.612, 9.634], [3.54, 8.05, 5.828], [9.413, 3.357, 6.755], [9.227, 8.516, 13.544], [2.028, 6.846, 10.372], [0.295, 0.471, 7.813], [5.164, 10.137, 12.204], [10.304, 8.426, 5.869], [8.206, 7.2, 13.47], [1.853, 0.997, 5.774], [0.856, 9.674, 11.643], [6.397, 6.404, 15.601], [3.189, 2.732, 12.134], [5.163, 8.558, 14.118], [7.569, 10.453, 16.034], [9.912, 2.078, 5.887], [6.963, 6.157, 5.831], [5.994, 4.867, 10.809], [0.856, 4.58, 9.092], [3.625, 4.202, 5.932], [1.872, 6.428, 7.331], [4.378, 6.743, 11.69], [7.864, 8.42, 9.192], [3.9, 8.724, 10.053], [5.482, 4.966, 9.287], [7.145, 1.104, 14.985], [3.558, 1.579, 7.701], [3.666, 2.724, 5.242], [3.926, 4.193, 12.336], [5.019, 9.626, 9.3], [3.792, 1.707, 13.245], [4.324, 0.111, 5.627], [2.386, 6.914, 5.848], [5.187, 4.408, 6.3], [7.48, 7.823, 7.734], [7.308, 6.043, 14.289], [4.714, 9.126, 6.172], [2.556, 3.998, 7.156], [2.313, 9.516, 12.289], [0.194, 2.147, 12.127], [5.085, 5.286, 12.083], [1.607, 2.886, 12.475], [6.7, 4.818, 6.677], [1.29, 4.928, 7.567], [8.373, 4.899, 14.533], [8.548, 7.476, 10.28], [6.457, 5.604, 23.77], [1.206, 8.358, 22.009], [6.46, 5.114, 17.397], [1.198, 5.63, 21.818], [1.474, 0.827, 16.154], [6.472, 6.603, 19.164], [0.677, 8.488, 17.677], [4.71, 8.36, 21.997], [4.709, 0.384, 21.812], [6.457, 0.354, 23.765], [9.899, 6.541, 19.47], [2.954, 5.605, 23.764], [9.959, 9.478, 22.307], [8.205, 1.64, 23.402], [2.933, 3.503, 20.136], [8.205, 6.889, 23.399], [1.182, 2.633, 19.826], [8.208, 4.242, 18.2], [2.734, 8.614, 15.021], [4.706, 1.642, 23.396], [4.705, 3.108, 22.007], [4.85, 2.685, 19.736], [3.602, 3.36, 15.855], [9.956, 8.042, 23.834], [10.239, 8.263, 14.84], [8.127, 3.012, 19.772], [6.454, 8.045, 23.821], [4.346, 7.457, 19.166], [4.706, 6.894, 23.391], [4.309, 8.639, 17.519], [6.454, 2.795, 23.831], [9.519, 2.976, 16.055], [1.202, 3.105, 22.006], [9.954, 5.6, 23.77], [8.212, 8.354, 22.009], [10.441, 1.495, 17.155], [9.952, 4.224, 22.299], [9.953, 2.793, 23.827], [6.609, 9.124, 20.216], [9.992, 3.604, 20.287], [8.173, 7.423, 19.945], [2.953, 4.226, 22.299], [8.29, 8.711, 18.37], [2.96, 8.044, 23.82], [4.554, 7.566, 15.77], [9.96, 0.352, 23.778], [5.13, 2.331, 15.013], [3.285, 6.127, 15.24], [2.954, 2.794, 23.826], [2.959, 9.477, 22.295], [8.212, 0.379, 21.821], [4.708, 5.629, 21.814], [9.953, 9.011, 20.296], [1.205, 1.641, 23.398], [2.961, 0.353, 23.763], [2.658, 6.401, 18.946], [3.984, 1.284, 18.613], [6.594, 1.593, 19.809], [8.055, 2.925, 14.395], [6.456, 4.226, 22.301], [8.203, 3.101, 22.007], [1.203, 6.891, 23.398], [8.995, 1.387, 18.829], [4.959, 3.934, 18.216], [8.204, 5.629, 21.817], [0.959, 7.862, 19.562], [9.48, 2.617, 13.047], [6.449, 4.01, 20.279], [1.202, 0.382, 21.817], [1.178, 0.994, 18.762], [6.463, 9.477, 22.296], [3.731, 10.065, 13.66], [9.2, 0.076, 16.443], [6.428, 8.632, 12.333], [2.952, 0.012, 17.386], [8.217, 9.659, 13.056], [0.038, 6.39, 11.115], [4.691, 6.232, 17.389], [7.686, 8.883, 15.61], [2.913, 8.768, 19.976], [6.275, 3.036, 13.539], [0.271, 0.539, 12.225], [8.735, 6.405, 16.852], [2.967, 4.74, 17.205], [9.373, 8.33, 16.748], [6.477, 3.558, 16.079], [10.358, 8.5, 12.307], [6.644, 0.211, 17.325], [0.838, 6.148, 13.042], [7.516, 10.47, 19.078], [0.023, 2.363, 10.524], [1.51, 6.976, 14.707], [0.938, 5.676, 16.204], [4.298, 0.463, 15.434], [9.832, 4.758, 17.013], [0.785, 3.513, 17.967]]}, "structure_after_r2SCAN": {"cell_angstrom": [10.5, 10.5, 29.0], "elements": "O O Si O O O O Si O O O Si O O O Si O Si Si O O O O O O O Si O Si Si O O O Si O O Si O Si O Si O O O O Si O O Si O Si O O O O Si O O Si O O Si Si O O Si Si O Si Si O O O O Hf O O O O O O O O O Hf Hf O Hf Hf O O Hf O Hf O O O Hf O Hf Hf O O O O O O Hf Hf O O O Hf Hf O O Hf O Hf O O Hf O O O Hf O O O O Hf Hf O Hf O O O Hf O O O O Hf Hf O Ce Ce O Ce O O O O O O Ce Sn O O O O Sn O Sn O O Sn O", "tags": "100010011000011001001011001001101010111110011001111100111000010011110011221211122212221211122112112121212221221112121211222212211112221121112121111111111111111111111111", "positions_angstrom": [[8.76, 9.764, 8.927], [10.329, 9.98, 5.391], [3.38, 1.358, 6.094], [6.757, 5.049, 8.288], [0.652, 9.412, 9.996], [6.169, 8.656, 5.591], [4.841, 9.188, 7.773], [3.544, 7.124, 10.222], [6.06, 5.857, 13.137], [3.032, 5.545, 5.166], [8.821, 7.913, 5.467], [7.364, 7.682, 6.134], [7.902, 3.769, 6.319], [6.438, 9.022, 9.805], [3.247, 2.236, 10.494], [0.332, 0.782, 6.209], [10.494, 8.426, 7.499], [4.15, 2.079, 9.144], [10.331, 9.633, 8.589], [9.469, 2.91, 8.315], [9.346, 4.638, 10.576], [4.723, 3.605, 8.915], [4.405, 6.218, 9.123], [5.062, 0.743, 9.478], [10.488, 4.592, 6.611], [1.016, 7.548, 5.2], [10.112, 3.588, 9.632], [3.54, 8.05, 5.828], [9.413, 3.357, 6.755], [9.136, 8.502, 13.585], [1.976, 6.847, 10.28], [0.295, 0.471, 7.813], [5.139, 10.007, 12.033], [10.304, 8.426, 5.869], [8.248, 7.116, 13.269], [1.853, 0.997, 5.774], [0.844, 9.583, 11.64], [6.518, 6.37, 15.501], [3.207, 2.684, 12.078], [5.268, 8.533, 14.038], [7.759, 10.272, 15.687], [9.912, 2.078, 5.887], [6.963, 6.157, 5.831], [5.989, 4.921, 10.779], [0.846, 4.584, 9.088], [3.625, 4.202, 5.932], [1.872, 6.428, 7.331], [4.282, 6.709, 11.65], [7.851, 8.443, 9.168], [3.866, 8.708, 10.007], [5.468, 4.977, 9.261], [7.298, 0.999, 14.785], [3.558, 1.579, 7.701], [3.666, 2.724, 5.242], [3.938, 4.14, 12.29], [4.991, 9.635, 9.298], [3.86, 1.606, 13.102], [4.324, 0.111, 5.627], [2.386, 6.914, 5.848], [5.187, 4.408, 6.3], [7.48, 7.823, 7.734], [7.347, 6.011, 14.132], [4.714, 9.126, 6.172], [2.556, 3.998, 7.156], [2.306, 9.356, 12.265], [0.263, 2.089, 12.083], [5.04, 5.283, 12.037], [1.649, 2.839, 12.487], [6.7, 4.818, 6.677], [1.29, 4.928, 7.567], [8.379, 4.843, 14.245], [8.479, 7.478, 10.266], [6.537, 5.251, 23.474], [1.287, 8.005, 21.713], [6.545, 4.966, 17.22], [1.279, 5.277, 21.522], [1.475, 0.756, 15.838], [6.629, 6.377, 18.94], [0.955, 8.372, 17.528], [4.791, 8.007, 21.702], [4.79, 0.032, 21.517], [6.537, 0.001, 23.469], [10.12, 6.129, 18.919], [3.035, 5.252, 23.468], [10.04, 9.125, 22.011], [8.285, 1.288, 23.106], [3.022, 3.348, 19.895], [8.286, 6.537, 23.104], [1.32, 2.384, 19.543], [8.277, 4.142, 18.079], [2.824, 8.546, 14.98], [4.787, 1.29, 23.1], [4.786, 2.755, 21.711], [4.871, 2.472, 19.438], [3.699, 3.3, 15.566], [10.037, 7.69, 23.538], [10.414, 8.137, 14.696], [8.173, 2.707, 19.481], [6.535, 7.692, 23.525], [4.564, 7.326, 18.996], [4.787, 6.542, 23.095], [4.408, 8.536, 17.402], [6.535, 2.442, 23.535], [9.593, 3.044, 15.971], [1.283, 2.752, 21.71], [10.034, 5.248, 23.474], [8.293, 8.002, 21.713], [10.466, 1.446, 16.864], [10.032, 3.872, 22.004], [10.034, 2.44, 23.531], [6.593, 8.813, 19.883], [10.067, 3.235, 19.985], [8.412, 7.104, 19.636], [3.033, 3.873, 22.004], [8.421, 8.475, 18.103], [3.04, 7.691, 23.525], [4.66, 7.479, 15.644], [10.04, -0.001, 23.483], [5.21, 2.221, 14.828], [3.406, 6.05, 15.05], [3.034, 2.441, 23.531], [3.04, 9.124, 22.0], [8.292, 0.026, 21.526], [4.788, 5.277, 21.518], [10.029, 8.452, 20.034], [1.285, 1.288, 23.103], [3.041, 0.0, 23.467], [2.816, 6.235, 18.815], [3.825, 1.196, 18.337], [6.562, 1.301, 19.425], [8.125, 2.903, 14.3], [6.537, 3.873, 22.005], [8.283, 2.748, 21.711], [1.284, 6.539, 23.102], [8.913, 1.125, 18.452], [5.014, 3.771, 17.96], [8.284, 5.276, 21.522], [1.248, 7.546, 19.352], [9.535, 2.54, 12.975], [6.512, 3.702, 19.994], [1.282, 0.03, 21.522], [1.111, 0.787, 18.446], [6.543, 9.124, 22.0], [3.784, 9.97, 13.524], [9.338, -0.098, 16.212], [6.479, 8.536, 12.173], [2.882, -0.201, 17.069], [8.204, 9.593, 12.77], [-0.018, 6.393, 11.084], [4.791, 6.116, 17.24], [8.099, 8.77, 15.07], [3.013, 8.587, 19.793], [6.342, 2.948, 13.391], [0.362, 0.491, 12.202], [8.884, 6.32, 16.536], [3.068, 4.605, 16.984], [9.66, 8.182, 16.591], [6.594, 3.405, 15.922], [10.317, 8.453, 12.286], [6.704, -0.325, 16.893], [0.944, 6.081, 12.924], [7.454, 10.175, 18.713], [0.109, 2.339, 10.486], [1.622, 6.886, 14.578], [1.086, 5.647, 16.131], [4.323, 0.379, 15.3], [10.011, 4.798, 17.142], [0.976, 3.385, 17.778]]}, "run_times": ["melt and quench of 2 cells with the learned potential PET-MAD, 64 runs (168 atoms): 2,200 to 5,643 s each on 4 vCPUs (AMD EPYC, Intel Xeon).", "r²SCAN relaxation, 127 runs (168 atoms): 482 to 7,716 s each on 16 vCPUs (AMD EPYC, Intel Xeon).", "HSE06 single point, 4 runs (168 atoms): 494 to 1,278 s each on 16 vCPUs (AMD EPYC, Intel Xeon)."]}